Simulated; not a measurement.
{"formula": "Ti2RhZn", "space_group": "P4/mmm", "property": "Bader charges", "method": {"name": "r²SCAN, with Bader's analysis of the density", "program": "our DFT code", "known_error": "In our tests on over 100 crystals, our DFT code's and VASP's mean charges of an element differed by 0.01 e in the median, and by about 0.3 e at most, in perchlorates, where our DFT code's match a calculation with all the electrons."}, "notes": ["A Bader charge is not an oxidation state: in a salt it's usually smaller, and in an alloy it also counts how the atoms share the space.", "Our own script averages the atoms' charges, and gives any maximum of the density on a bond between two like atoms of a non-metal or metalloid to those atoms.", "Electrons between the atoms, as in an electride, count as an atom's unless the density has a maximum there."], "structure": {"cell": {"a": 4.34, "c": 3.184}, "sites": [["Ti", "2e", 0, 0.5, 0.5], ["Rh", "1a", 0, 0, 0], ["Zn", "1c", 0.5, 0.5, 0]], "relaxed_in": "r²SCAN", "starting_structure": "a calculated one from the Alexandria database"}, "values": {"mean_charges_e": {"Ti": 1.33, "Rh": -1.81, "Zn": -0.84}, "mean_basin_volumes_Å3": {"Ti": 10.5, "Rh": 22.2, "Zn": 16.8}}, "ground_state": {"method": "r²SCAN", "program": "our DFT code", "energy_above_hull_meV_per_atom": 89, "magnetic_order": "none"}, "run_times": {"this_property": ["Our DFT code, r²SCAN single point with Bader charges (4 atoms, 3,388 k-points): 12 s on 4 vCPUs (AMD EPYC)."]}}